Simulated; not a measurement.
{"formula": "Ti2AgC", "space_group": "R-3m", "property": "relaxed structure and formation energy", "method": {"name": "r²SCAN", "program": "dft", "known_error": "On alloys and other crystals with few anions or none in our tests, it missed measured formation enthalpies by 0.05 eV per atom and volumes by 1.5% on average. Its competing phases and elements may have used any of our builds. Put on one zero, their energies agreed within 0.13 meV per atom in nine of ten, but about one magnetic run in fifty ended in another state."}, "notes": ["A learned potential took the relaxation's first steps, and DFT finished it. No distortion of lower symmetry was looked for, except any that an order of spins or orbitals brings, so the crystal may be unstable against one.", "The hull is built from a list of measured and predicted phases of these elements, in the same method. Most of those were relaxed by a learned potential and then loosely by DFT, which in a few left the potential's cell as it was.", "In our tests the cohesive energies of 22 transition metals missed by 0.4 eV per atom on average, and a compound carries its elements' errors in proportion.", "The states at the Fermi level are averaged over about 0.1 eV.", "The formation energy is relative to ω-Ti (lower in r²SCAN than its usual form), fcc Ag and graphite.", "Our list of phases has no other structure of this formula, so none was compared."], "caution": "Some of these results are doubtful; see the notes after them.", "values": {"formation_energy_eV_per_atom": -0.525, "energy_above_hull_meV_per_atom": 53, "cohesive_energy_eV_per_atom": 5.49, "band_gap_eV": 0.0, "states_at_fermi_level_per_eV_per_atom": 0.66, "unenhanced_sommerfeld_coefficient_mJ_per_K2_per_mol_of_atoms": 1.56, "density_g_per_cm3": 6.33, "volume_Å3_per_atom": 14.13, "magnetic_order": "ferromagnetic", "kind_of_order_is_decided_in_this_method": false, "net_moment_μB_per_formula_unit": 0.59, "dimensions_of_bonding": 3, "is_polar": false, "nearest_neighbours_Å": {"Ti–C": 2.1, "Ti–Ag": 2.95}, "neighbours": {"Ti": "3 C at 2.10 Å, 9 Ti (3 at 2.90 and 6 at 3.04 Å) and 3 Ag at 2.95 Å", "Ag": "6 Ti at 2.95 Å and 6 Ag at 3.04 Å [cuboctahedron]", "C": "6 Ti at 2.10 Å [CTi₆ octahedron]"}, "lowest_mixture_of_other_formulas": [{"formula": "Ti3C2", "space_group": "Fddd", "share_of_atoms": 0.625, "formation_energy_eV_per_atom": -0.903, "structure_is_from": "Alexandria"}, {"formula": "TiAg", "space_group": "P4/nmm", "share_of_atoms": 0.25, "formation_energy_eV_per_atom": -0.054, "structure_is_from": "the Materials Project"}, {"formula": "Ag", "share_of_atoms": 0.125}], "energy_above_that_mixture_meV_per_atom": 53}, "structure": {"cell": {"a": 3.042, "c": 21.157}, "sites": [["Ti", "6c", 0, 0, 0.2213], ["Ag", "3a", 0, 0, 0], ["C", "3b", 0, 0, 0.5]], "relaxed_in": "r²SCAN", "before_relaxation": {"source": "a calculated one from the Alexandria database", "space_group": "R-3m", "cell": {"a": 3.051, "c": 21.361}, "sites": [["Ti", "6c", 0, 0, 0.2209], ["Ag", "3a", 0, 0, 0], ["C", "3b", 0, 0, 0.5]]}}, "notes_on_the_results": {"notes": ["Through its 3 C, Ti shares edges with 3 Ti, and corners with 9 Ti (Ti–C–Ti 93 to 180°). That count leaves out Ag.", "The magnetic order is undecided, since the lowest states are too close to rank with confidence. DFT often gives a metal weak moments that the real one lacks, so this one's may not be real."]}, "run_times": {"relaxation_and_ground_state": ["The learned potential PET-MAD, first guess at the structure, which DFT may not use (4 atoms): 11 s on 4 vCPUs (Intel Xeon).", "r²SCAN single point, 8 runs: from 5 s (4 atoms, 722 k-points, light settings) to 13 s (8 atoms, 361 k-points, spin-polarised, light settings) on 4 vCPUs (AMD EPYC), summing to 73 s.", "r²SCAN single point, 2 runs (8 atoms, 392 k-points, spin-polarised, light settings): 9 to 22 s each on 16 vCPUs (AMD EPYC).", "r²SCAN relaxation, 2 runs (4 atoms, 722 k-points): 13 s (5 steps) and 18 s (spin-polarised, 6 steps) on 4 vCPUs (AMD EPYC).", "r²SCAN relaxation, 2 runs (4 atoms, 4,624 k-points): 13 s (5 steps) and 24 s (spin-polarised, 6 steps) on 16 vCPUs (AMD EPYC).", "r²SCAN single point with band energies (4 atoms, 4,624 k-points, bands at 438 k-points, spin-polarised): 14 s on 16 vCPUs (AMD EPYC).", "Together these used 30 vCPU-minutes."]}}